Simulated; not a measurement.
{"formula": "Pb4FeSb3O13", "space_group": "R3m", "property": "magnetic ground state among collinear orders", "method": {"name": "r²SCAN+U (U = 2.5 eV on Fe)", "program": "dft", "known_error": "On oxides and halides with a U in our tests, it told rightly whether a magnet has a net moment or is an antiferromagnet in 158 of 184, missed measured ordered moments by 0.3 μB on average, and gave an order to 10 of 11 that really have none. Its competing phases and elements may have used any of our builds. Put on one zero, their energies agreed within 0.13 meV per atom in nine of ten, but about one magnetic run in fifty ended in another state."}, "notes": ["The moments are spins alone, and a site's is that within a sphere whose radius is about 0.4 of its atom's shortest bond.", "A label such as O2 counts that element's sites, in the structure's order.", "The values with spin–orbit coupling rest on a further run, with no atom moved and the spins started along c. All the others leave it out.", "In our tests on oxides, the gap in r²SCAN with a U missed measured ones by 0.5 eV on average, and was about as often too wide as too narrow.", "With spin–orbit coupling a gap in r²SCAN+U is usually too narrow, so it needn't be nearer the real one than the gap without."], "caution": "Some of these results are doubtful; see the notes after them.", "values": {"magnetic_order": "antiferromagnetic", "kind_of_order_is_decided_in_this_method": true, "net_moment_μB_per_formula_unit": 0.0, "site_moments_μB": {"Fe": [4.05, -4.05], "O2": [0.09, -0.09], "O4": [0.07, -0.07]}, "with_spin_orbit": {"sizes_of_spin_moments_μB": {"Fe": 4.05}}, "without_it_on_the_same_k_points": {"sizes_of_spin_moments_μB": {"Fe": 4.05}}, "list_of_orders": [{"order": "the ground state's order (spins opposed in 2/3 of the Fe–Fe pairs at 7.41 Å)", "energy_meV_per_magnetic_atom": -2.8}, {"order": "spins opposed in 1/3 of the Fe–Fe pairs at 7.41 Å", "energy_meV_per_magnetic_atom": -2.7}, {"order": "spins opposed in all of the Fe–Fe pairs at 7.41 Å", "energy_meV_per_magnetic_atom": -1.3}, {"order": "parallel spins", "energy_meV_per_magnetic_atom": 0}]}, "structure": {"cell": {"a": 7.457, "c": 18.097}, "sites": [["Pb", "3a", 0, 0, 0], ["Pb", "9b", 0.1649, 0.8351, 0.8365], ["Fe", "3a", 0, 0, 0.5014], ["Sb", "9b", 0.1662, 0.8338, 0.3359], ["O", "3a", 0, 0, 0.1256], ["O", "9b", 0.132, 0.868, 0.4409], ["O", "9b", 0.132, 0.868, 0.6919], ["O", "9b", 0.1986, 0.8014, 0.2301], ["O", "9b", 0.2027, 0.7973, 0.981]], "relaxed_in": "r²SCAN+U (U = 2.5 eV on Fe)", "starting_structure": "a calculated one from the Alexandria database"}, "ground_state": {"method": "r²SCAN+U", "program": "dft", "energy_above_hull_meV_per_atom": 0}, "notes_on_the_results": {"notes": ["By their coarse meshes of k-points, the list's energies can be several meV off.", "Spins are opposed in 2/3 of the Fe–Fe pairs at 7.41 Å and in 2/3 at 7.46 Å. The spins form alternating (012) layers, 5.3 Å apart. With its spins parallel, the net moment is 5.00 μB per formula unit, which counts the spin outside the spheres too.", "This is the lowest state found from five collinear starts. The list's distances and energies, per Fe, are from rougher runs with fewer k-points, on the structure relaxed from parallel spins. With the full k-points, and relaxed only where that promised a gain, this state lies 2.8 meV per Fe below parallel spins. Relaxing this order promised next to no gain, so its structure is the one to which the parallel start relaxed. The list leaves out the state without moments, which lies at +2960.", "The ground state's band edges weren't searched for again with spin–orbit coupling, so its gap with that may be too wide."]}}